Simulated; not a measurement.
{"formula": "Na2CuPdBr6", "space_group": "P2_1/c", "property": "magnetic ground state among collinear orders", "method": {"name": "r²SCAN+U+rVV10 (U = 3 eV on Cu)", "program": "dft", "known_error": "It can choose the wrong order, or give one to a crystal that really has none, and on three antiferromagnets of divalent Cu in our tests, r²SCAN with a U made the strongest coupling 1.3 to 1.9 times the measured one. Its competing phases and elements may have used any of our builds. Put on one zero, their energies agreed within 0.13 meV per atom in nine of ten, but about one magnetic run in fifty ended in another state."}, "notes": ["The moments are spins alone, and a site's is that within a sphere whose radius is about 0.4 of its atom's shortest bond.", "A label such as Br2 counts that element's sites, in the structure's order."], "caution": "Some of these results are doubtful; see the notes after them.", "values": {"magnetic_order": "antiferromagnetic", "kind_of_order_is_decided_in_this_method": true, "net_moment_μB_per_formula_unit": 0.0, "site_moments_μB": {"Cu": [0.05, -0.05], "Pd": [0.43, -0.43], "Br2": [0.08, -0.08]}, "list_of_orders": [{"order": "the ground state's order (spins opposed in all of the Pd–Pd pairs at 6.68 Å, half at 6.92 Å and all at 7.30 Å)", "energy_meV_per_magnetic_atom": -13.5}, {"order": "spins opposed in none of the Pd–Pd pairs at 6.68 Å, half at 6.92 Å and all at 7.30 Å", "energy_meV_per_magnetic_atom": -13.5}, {"order": "spins opposed in none of the Pd–Pd pairs at 6.68 Å, all at 6.92 Å and none at 7.30 Å", "energy_meV_per_magnetic_atom": -6.9}, {"order": "spins opposed in all of the Pd–Pd pairs at 6.68 Å, all at 6.92 Å and none at 7.30 Å", "energy_meV_per_magnetic_atom": -6.4}, {"order": "parallel spins", "energy_meV_per_magnetic_atom": 0}]}, "structure": {"cell": {"a": 6.682, "b": 7.3, "c": 11.762, "beta": 122.69}, "sites": [["Na", "4e", 0.2017, 0.1029, 0.7431], ["Cu", "2a", 0, 0, 0], ["Pd", "2d", 0.5, 0, 0.5], ["Br", "4e", 0.1393, 0.1824, 0.4457], ["Br", "4e", 0.2484, 0.6776, 0.444], ["Br", "4e", 0.3784, 0.0179, 0.2571]], "relaxed_in": "r²SCAN+U+rVV10 (U = 3 eV on Cu)", "starting_structure": "a calculated one from the Alexandria database"}, "ground_state": {"method": "r²SCAN+U+rVV10", "program": "dft", "energy_above_hull_meV_per_atom": 39}, "notes_on_the_results": {"notes": ["By their coarse meshes of k-points, the list's energies can be several meV off.", "Spins are opposed in all of the Pd–Pd pairs at 6.68 Å and in half at 6.92 Å. The spins form (110) layers 2.2 Å apart, two up and two down. With its spins parallel, the net moment is 0.88 μB per formula unit, which counts the spin outside the spheres too.", "This is the lowest state found from 11 collinear starts. The list's distances and energies, per Pd, are from rougher runs with fewer k-points, on the structure relaxed from parallel spins. With the full k-points, and relaxed only where that promised a gain, this state lies 11.6 meV per Pd below parallel spins. Relaxing this order promised next to no gain, so its structure is the one to which the parallel start relaxed. The list leaves out further states, from −4.9 up.", "The crystal has moments on Pd, which has no U, and in our tests on such compounds so narrow a gap in r²SCAN+U+rVV10 was typically a seventh of HSE06's."]}}